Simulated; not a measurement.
{"formula": "Zr2Ti3Nb2", "space_group": "C2/m", "property": "plasma frequency and Fermi velocity", "method": {"name": "r²SCAN", "program": "The DFT code and BoltzTraP2 26.3.1", "known_error": "In our tests on 28 metals, its plasma frequencies missed the measured ones by 13% in the median and were mostly too high, most of all in the magnets Fe and FeSn, at 1.7 and 2.6 times the measured."}, "notes": ["BoltzTraP2 interpolated the bands from 3302 irreducible k-points. The sums over the Fermi surface are at 300 K, without spin–orbit coupling. The plasma frequency is Drude's, unscreened. All electrons are taken to have one mean free path λ, which isn't calculated. Correlations that make electrons heavier are left out.", "These are the figures of the magnetic order that is given, and can change much with that order.", "The remaining notes are on the crystal's structure and ground state.", "r²SCAN can give a metal moments that are too large, or that the real one lacks, and can choose the wrong order."], "structure": {"cell": {"a": 8.604, "b": 4.72, "c": 7.041, "beta": 110.16}, "sites": [["Zr", "4i", 0.4, 0, 0.2673], ["Ti", "2a", 0, 0, 0], ["Ti", "4i", 0.1298, 0, 0.4235], ["Nb", "4i", 0.3, 0, 0.8292]], "relaxed_in": "r²SCAN", "starting_structure": "a calculated one from the Alexandria database"}, "values": {"plasma_frequency_eV": 2.89, "rms_fermi_velocity_1e5_m_per_s": 2.3, "resistivity_times_mean_free_path_1e-16_ohm_m2": 14.7, "lowest_plasma_frequency_eV": 2.79, "highest_plasma_frequency_eV": 3.05, "resistivity_times_mean_free_path_along_best_axis_1e-16_ohm_m2": 13.8, "resistivity_times_mean_free_path_along_worst_axis_1e-16_ohm_m2": 15.6, "spin_polarisation_of_current_percent": -4}, "ground_state": {"method": "r²SCAN", "program": "dft", "energy_above_hull_meV_per_atom": 110, "magnetic_order": "ferromagnetic"}, "notes_on_the_results": {"notes": ["The plasma frequency is 3.05 eV along b, 2.84 at 20° from [101] and 2.79 at 8° from [10−1], with a root mean square of 2.89.", "The resistivity times λ is 13.8 × 10⁻¹⁶ Ω m² along b, 14.9 at 15° from the normal to the bc plane and 15.6 at 15° from c, with a harmonic mean of 14.7.", "The mean plasma frequency is 2.00 eV for the majority spin and 2.09 eV for the minority spin, which add in squares. In these sums the two spins have 0.66 and 0.51 states per eV and atom, with root-mean-square velocities of 2.11 and 2.51 × 10⁵ m/s. With one relaxation time, the current's spin polarisation is 4%, in favour of the minority spin."]}, "run_times": {"this_property": ["r²SCAN single point with band energies, 11 runs (7 atoms, 756 k-points, spin-polarised): from 18 s (bands at 428 k-points) to 66 s (bands at 826 k-points) on 16 vCPUs, summing to 7.4 min.", "BoltzTraP2, band interpolation and Boltzmann transport, 3 runs (7 atoms): from 4 s (15 bands, 152 irreducible k-points) to 10 s (17 bands, 1,146 irreducible k-points) on 4 vCPUs (AMD EPYC), summing to 19 s.", "BoltzTraP2, band interpolation and Boltzmann transport (7 atoms, 17 bands, 3,302 irreducible k-points): 36 s on 32 vCPUs (AMD EPYC).", "Together these used 2.3 vCPU-hours."]}}